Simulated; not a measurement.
{"formula": "Sb2Se3", "space_group": "Pnma", "property": "barrier to an ion's migration", "of": {"ion": "Se", "charge": -2, "mechanism": "vacancy", "path": "the easiest"}, "method": {"name": "r²SCAN+rVV10 in a supercell, on paths from nudged elastic bands in the learned potential PET-MAD", "program": "The DFT code, with UPET 0.3.1 and ASE 3.30 for the paths", "known_error": "For doubly charged ions in crystals without moments we have compared only four barriers with measurements, which plain r²SCAN missed by 0.1 to 0.3 eV, three of them too low."}, "notes": ["The barrier is the least energy, above the lowest form of one isolated vacancy, at which the hops that were found join into an endless path. The energy to make the vacancy, its binding to other defects, and zero-point motion are left out.", "The potential's own values come from structures that the learned potential PET-MAD relaxed and DFT didn't. The potential was trained on r²SCAN, and has no notion of charge.", "An element's sites are numbered in the order in which the structure lists them.", "Fixed settings of the search for hops, unless a run says otherwise: BFGS relaxes the defect's forms to 0.015 eV/Å or for 150 steps, whichever comes first. A band starts with 5 to 9 images between its ends, and has springs of 1 eV/Å² and the improved tangent. FIRE moves it to 0.3 eV/Å or for 25 steps, and then, with its top image climbing and looser limits for the others, to 0.04 eV/Å or for 80 steps. A band that passes a resting place is split there. A top image that hasn't settled is then moved on its own, by BFGS. A hop is given up if its ends relax to other places, if over 0.12 eV/Å is left on its top image, or if an atom jumps over 2.2 Å between images. In a larger cell BFGS relaxes each form and saddle to 0.01 eV/Å or for 110 steps, with a saddle kept from moving along its band. Any band still running 120 minutes into the search is stopped, and so is any relaxation at 180 minutes.", "Fixed settings of DFT's correction of a hop: it takes up to 10 quasi-Newton steps, which start from the potential's force constants and move no atom over 0.2 Å. They end once the next is predicted to change the energy by under 0.02 eV, or 0.06 after the last that is allowed, and that change is added. A saddle whose first forces reach 0.15 eV/Å (rms) is also tested by a step off it, if any step is left.", "The values leave out spin–orbit coupling.", "The remaining notes are on the crystal's structure and ground state.", "Without spin–orbit coupling, a narrow gap in r²SCAN+rVV10 of a compound of Sb, Te, Hg or Tl can be too wide as well as too narrow."], "caution": "Some of these results are doubtful; see the notes after them.", "structure": {"cell": {"a": 12.011, "b": 3.989, "c": 11.603}, "sites": [["Sb", "4c", 0.0302, 0.25, 0.1709], ["Sb", "4c", 0.3552, 0.25, 0.9615], ["Se", "4c", 0.0531, 0.25, 0.6287], ["Se", "4c", 0.2104, 0.25, 0.306], ["Se", "4c", 0.3721, 0.25, 0.5542]], "relaxed_in": "r²SCAN+rVV10", "starting_structure": "a measured one from the Crystallography Open Database"}, "values": {"barrier_eV": 0.66, "path_crosses_the_crystal": "along b", "hops_calculated_in_DFT": [{"between": "Se2 and Se3", "length_Å": 3.67, "saddle_above_the_lowest_form_eV": 0.66}, {"between": "Se2 and Se1", "length_Å": 3.82, "saddle_above_the_lowest_form_eV": 0.84}], "energy_above_the_lowest_form_eV": {"Se2": 0.0, "Se3": 0.14, "Se1": 0.71}, "neighbours_of_the_moving_ion": {"at_the_limiting_saddle": "2 Sb at 2.56 to 2.89 Å and 4 Se at 3.25 to 3.63 Å", "nearest_other_atom_there": "Sb at 3.38 Å", "nearest_Sb_there_had_they_not_moved": "2.02 to 3.21 Å", "nearest_Sb_when_it_is_on_its_lattice_site": "2 at 2.68 Å"}, "by_the_learned_potential_alone": {"barrier_without_size_correction_eV": 0.66, "energies_along_the_limiting_hop_without_size_correction_eV": [0.0, 0.09, 0.28, 0.54, 0.66, 0.53, 0.33, 0.14, 0.01], "limiting_hop_bows_by_Å": 0.2}}, "ground_state": {"method": "r²SCAN+rVV10", "program": "dft", "energy_above_hull_meV_per_atom": 0, "magnetic_order": "none"}, "notes_on_the_results": {"notes": ["The supercell has 60 atoms and repeats every 11.6 Å, with the crystal's lattice held. The vacancy is made by removing Se²⁻, against a uniform background charge, so no polaron goes with it.", "As the potential relaxes it in this supercell, without DFT, the vacancy is lowest at Se2. It is 0.01 eV higher at Se3 and 0.34 eV higher at Se1.", "The barrier isn't corrected for the strain between the defect and its periodic copies, which is often worth 0.1 eV. The potential's correction, from a cell of 240 atoms (20.6 Å), wasn't applied, since the potential is too far from r²SCAN+rVV10 here. By a sum over point charges, the charge's interaction with its copies makes the barrier too high by about 0.5 eV divided by the static permittivity, which wasn't calculated.", "On the potential's vacancy and saddle, r²SCAN+rVV10 found forces of 0.08 eV/Å (rms). Relaxing them in r²SCAN+rVV10 moved atoms by up to 0.13 Å. That took 1 step for the vacancy and 1 step for the saddle.", "By the potential alone, on structures that it relaxed and with its size corrections, joining hops into one network in the bc plane takes 0.24 eV more than its own easiest path.", "Joining hops into one network in all three directions takes 1.23 eV, by a calculation that rests partly on structures which only the potential relaxed.", "To the potential this lattice is squeezed, with a mean pressure of 1.1 GPa, which can shift its own values.", "In the supercell the potential has 0.66 eV for the saddle that limits its own easiest path, and on the same structures, with no atom moved, a second potential, PET-OMat, has 0.62 eV.", "The search follows a limited number of forms and hops, and can miss a lower path. Of 14 candidate hops, 8 were followed to a saddle."]}, "run_times": {"this_property": ["The learned potential PET-MAD, relaxations and nudged elastic bands for a vacancy's hops (59 atoms, at least 8 paths, minima and saddles relaxed again with 239 atoms): 5.7 min on 16 vCPUs (AMD EPYC).", "The learned potential PET-MAD, finite-difference Hessian to precondition DFT's steps, 5 runs (59 atoms): 31 to 43 s each on 4 vCPUs (AMD EPYC), summing to 3.1 min.", "r²SCAN+rVV10 single point, 17 runs (59 atoms, 1 k-point, charged cell): 38 to 75 s each on 4 vCPUs, summing to 16 min.", "Together these used 2.8 vCPU-hours."]}}